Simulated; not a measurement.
{"formula": "Sr2Ge", "space_group": "Pnma", "property": "quasiparticle band gap", "method": {"name": "G₀W₀ from r²SCAN, without phonons or spin–orbit coupling, but for the values that name the coupling", "program": "dft", "known_error": "In our tests on 44 semiconductors without heavy atoms, none an oxide, G₀W₀ from r²SCAN missed the measured band gap by 0.15 eV on average, and was more often too wide."}, "notes": ["For the gap with spin–orbit coupling, each band edge is moved as the coupling moves it in r²SCAN.", "The DFT code gives the quasiparticle levels, and our own scripts extrapolate them in plane waves and k-points and interpolate them onto a denser mesh of k-points."], "values": {"band_gap_eV": 0.95, "gap_type": "direct", "valence_top_at": "Γ", "conduction_bottom_at": "Γ", "least_direct_gap_eV": 0.95, "numerical_error_eV": 0.06, "quasiparticle_weight_at_valence_top": 0.72, "quasiparticle_weight_at_conduction_bottom": 0.74, "gap_between_the_same_states_in_r²SCAN_eV": 0.7, "gap_between_the_same_states_with_bare_exchange_eV": 4.8, "band_gap_with_spin_orbit_eV": 0.95, "least_direct_gap_with_spin_orbit_eV": 0.95}, "structure": {"cell": {"a": 8.161, "b": 5.166, "c": 9.586}, "sites": [["Sr", "4c", 0.018, 0.25, 0.1737], ["Sr", "4c", 0.1502, 0.25, 0.5793], ["Ge", "4c", 0.2533, 0.25, 0.8994]], "relaxed_in": "r²SCAN", "starting_structure": "a measured one from the Crystallography Open Database"}, "ground_state": {"method": "r²SCAN", "program": "dft", "energy_above_hull_meV_per_atom": 0, "band_gap_eV": 0.67, "magnetic_order": "none"}, "notes_on_the_results": {"notes": ["On 40 k-points, with the screening and the empty bands cut off at 100 eV, G₀W₀'s gap is an unconverged 0.84 eV. Extrapolating the mesh, from 16 and 40 points, changes that by +0.03 eV. Extrapolating the basis, by runs with harder PAW files and cutoffs of up to 260 eV on a coarser mesh, and by a remainder that is fitted to higher cutoffs in small cells, changes it by +0.09 eV. The numerical error is about ±0.06 eV, mostly from the basis.", "Spin–orbit coupling changes r²SCAN's gap by under 0.02 eV."]}, "run_times": {"this_property": ["G₀W₀@r²SCAN quasiparticle energies with their ground state, 2 runs (12 atoms): 30 s (16 k-points, 986 bands, 100 eV screening cutoff) and 2.1 min (2 k-points, 3,915 bands, 260 eV screening cutoff) on 16 vCPUs (AMD EPYC).", "G₀W₀@r²SCAN quasiparticle energies with their ground state (12 atoms, 40 k-points, 986 bands, 100 eV screening cutoff): 57 s on 60 vCPUs (Intel Xeon).", "G₀W₀@r²SCAN quasiparticle energies with their ground state, 3 runs (12 atoms, 2 k-points): from 20 s (986 bands, 100 eV screening cutoff) to 1.8 min (2,013 bands, 165 eV screening cutoff) on 4 vCPUs (AMD EPYC), summing to 2.9 min.", "r²SCAN single point with band energies (12 atoms, 60 k-points, bands at 12 k-points): 15 s on 4 vCPUs (AMD EPYC).", "r²SCAN+SOC single point with band energies (12 atoms, 54 k-points, with a search for the band edges over many further k-points): 19 s on 16 vCPUs (AMD EPYC).", "Together these used 1.9 vCPU-hours."]}}